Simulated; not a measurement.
{"formula": "Mg3Pt4Al7", "space_group": "C2/m", "property": "electric field gradients and quadrupole couplings", "method": {"name": "r²SCAN", "program": "dft", "known_error": "These runs use's own PAW data, which differ from the ground state's."}, "notes": ["The gradients are for atoms at rest. Vzz is the tensor's principal value of largest size. A coupling is the size of eQVzz/h, for the isotope's tabulated quadrupole moment Q (Stone, IAEA, INDC(NDS)-0833, 2021). A site's number counts its element's sites in the structure's order.", "Spin–orbit coupling is left out, which can move the gradients at and beside Pt. In our tests it moved some heavy elements' by next to nothing, and Bi's in Bi₂Se₃ by over half."], "caution": "Some of these results are doubtful; see the notes after them.", "structure": {"cell": {"a": 14.537, "b": 4.109, "c": 9.291, "beta": 121.21}, "sites": [["Mg", "2a", 0, 0, 0], ["Mg", "4i", 0.3124, 0, 0.3054], ["Pt", "4i", 0.1114, 0, 0.8209], ["Pt", "4i", 0.3275, 0, 0.7227], ["Al", "2c", 0, 0, 0.5], ["Al", "4i", 0.1626, 0, 0.4218], ["Al", "4i", 0.3165, 0, 0.9825], ["Al", "4i", 0.4921, 0, 0.7077]], "relaxed_in": "r²SCAN", "starting_structure": "a calculated one from the Alexandria database"}, "values": {"sites": {"Mg1": {"Vzz_1e21_V_per_m2": -1.63, "asymmetry": 0.16, "isotope": "25Mg", "quadrupole_coupling_size_MHz": 7.84, "highest_NQR_line_MHz": 2.34}, "Mg2": {"Vzz_1e21_V_per_m2": 1.98, "asymmetry": 0.07, "isotope": "25Mg", "quadrupole_coupling_size_MHz": 9.5, "highest_NQR_line_MHz": 2.85}, "Pt1": {"Vzz_1e21_V_per_m2": 22.5, "asymmetry": 0.51, "Vzz_axis": "at 70° to its shortest bond (to Al)"}, "Pt2": {"Vzz_1e21_V_per_m2": 6.35, "asymmetry": 0.69, "Vzz_axis": "at 32° to its shortest bond (to Al)"}, "Al1": {"Vzz_1e21_V_per_m2": -2.96, "asymmetry": 0.13, "isotope": "27Al", "quadrupole_coupling_size_MHz": 10.5, "highest_NQR_line_MHz": 3.14}, "Al2": {"Vzz_1e21_V_per_m2": 2.48, "asymmetry": 0.25, "isotope": "27Al", "quadrupole_coupling_size_MHz": 8.79, "highest_NQR_line_MHz": 2.61}, "Al3": {"Vzz_1e21_V_per_m2": -1.29, "asymmetry": 0.57, "isotope": "27Al", "quadrupole_coupling_size_MHz": 4.56, "highest_NQR_line_MHz": 1.29}, "Al4": {"Vzz_1e21_V_per_m2": 2.99, "asymmetry": 0.3, "isotope": "27Al", "quadrupole_coupling_size_MHz": 10.6, "highest_NQR_line_MHz": 3.12}}}, "ground_state": {"method": "r²SCAN", "program": "dft", "energy_above_hull_meV_per_atom": 103, "magnetic_order": "none"}, "notes_on_the_results": {"notes": ["At Pt2, a coarser mesh of k-points changes the gradient by 9%.", "By Löwdin's projections in the DFT code, Pt1's d orbitals hold 9.15 electrons, and dxy + dx²−y² − (dxz + dyz)/2 − dz² is −0.11, with z along the axis of Vzz; Pt2's d orbitals hold 9.17 electrons, and dxy + dx²−y² − (dxz + dyz)/2 − dz² is −0.02, with z along the axis of Vzz. These counts move charge from anions to cations, so they compare only between sites with like neighbours, and to about 0.03 electron. A positive imbalance makes Vzz more positive, but uneven p orbitals, which aren't counted, often outweigh it.", "The gradient at Pt1 and Pt2 is what is left of large parts that cancel.", "At Mg1, Mg2, Al1, Al2, Al3 and Al4, a coarser mesh of k-points may change the gradient by up to a quarter, or by 0.04 × 10²¹ V/m² where it is small.", "We haven't compared a gradient at Pt1 and Pt2 with measurement, so the known error doesn't cover it."]}, "run_times": {"this_property": ["r²SCAN single point with electric field gradients (14 atoms, 800 k-points): 2.4 min on 4 vCPUs (Intel Xeon).", "r²SCAN single point with electric field gradients on a coarser k-mesh as a check (14 atoms, 400 k-points): 38 s on 4 vCPUs (Intel Xeon).", "r²SCAN single point (14 atoms, 400 k-points): 14 s on 16 vCPUs (AMD EPYC).", "Together these used 16 vCPU-minutes."]}}